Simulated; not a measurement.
{"formula": "Sr2LuOsO6", "space_group": "P2_1/c", "property": "band gap", "method": {"name": "HSE06, without phonons or spin–orbit coupling", "program": "dft", "known_error": "In our one test on a magnet of a 4d or 5d metal HSE06's gap was about 2 eV wider than the measured one, and in 44 magnetic insulators of 3d metals it missed by 0.7 eV on average."}, "notes": ["Spin–orbit coupling, which is left out, may change this gap.", "Coordinates of k are in the reciprocal axes of the conventional cell.", "The remaining notes are on the crystal's structure and ground state.", "The magnetic orders were compared without spin–orbit coupling, which is strong on Os, and can change which is lowest.", "r²SCAN can choose the wrong magnetic order, or give one to a crystal that really has none."], "structure": {"cell": {"a": 5.745, "b": 5.763, "c": 9.934, "beta": 125.12}, "sites": [["Sr", "4e", 0.2564, 0.0285, 0.7507], ["Lu", "2a", 0, 0, 0], ["Os", "2d", 0.5, 0, 0.5], ["O", "4e", 0.1982, 0.0133, 0.2632], ["O", "4e", 0.2646, 0.7051, 0.0338], ["O", "4e", 0.3316, 0.2295, 0.0347]], "relaxed_in": "r²SCAN", "starting_structure": "a guess, made by putting other elements into another crystal's structure, and relaxing or resizing it with learned potentials"}, "values": {"band_gap_eV": 2.13, "gap_type": "indirect", "valence_top_at": "zone-boundary point k = (0.5, 0.5, 0)", "conduction_bottom_at": "zone-boundary point k = (0, 0, 0.5)", "least_direct_gap_eV": 2.36, "least_direct_gap_at": "zone-boundary point k = (0, 0, 0.5)", "band_gap_with_spin_orbit_eV": null}, "ground_state": {"method": "r²SCAN", "program": "dft", "energy_above_hull_meV_per_atom": 0, "band_gap_eV": 0.91, "band_gap_with_spin_orbit_eV": 0.82, "magnetic_order": "antiferromagnetic"}, "notes_on_the_results": {"notes": ["HSE06 with spin–orbit coupling isn't set up here for magnets. The change that the coupling makes in r²SCAN would leave a gap of 2.04 eV, but what it does to this partly filled shell there needn't hold in HSE06."]}, "run_times": {"this_property": ["HSE06 single point with band energies (20 atoms, 36 k-points, bands at 7 k-points, spin-polarised): 1.8 min on 16 vCPUs (Intel Xeon)."]}}